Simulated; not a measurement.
{"formula": "Cm5O4(SeO3)2Cl3", "space_group": "C2/m", "property": "relaxed structure and formation energy", "method": {"name": "r²SCAN", "program": "dft", "known_error": "On compounds of Pa to Cm in our tests, with or without rVV10, it missed over 50 measured formation enthalpies by 0.07 to 0.08 eV per atom and 147 volumes by 2.2% on average."}, "notes": ["DFT took every step of the relaxation. No distortion of lower symmetry was looked for, except any that an order of spins or orbitals brings, so the crystal may be unstable against one.", "The values with spin–orbit coupling rest on a further run, with no atom moved and the spins started along c. All the others leave it out. With Pa to Cm we haven't tested the coupling's effect on the formation energy against measurement, and it can differ much between functionals and between programs.", "The hull is built from a list of measured and predicted phases of these elements, in the same method. Most of those were relaxed by a learned potential and then loosely by DFT, which in a few left the potential's cell as it was.", "In our tests the cohesive energies of Th to Cm missed by up to 1 eV per atom.", "The density takes Cm's mass number as 247.", "A label such as Cm1 counts that element's sites, in the structure's order.", "Our list of phases has no other structure of this formula, so none was compared.", "Nearly all the compounds of Cm from which the hull is built are copies of like elements' compounds, so a missing competing phase is likelier than usual.", "Curium has no stable isotope, so this crystal is radioactive.", "Its gap is called direct or indirect in the zone of the magnetic cell, which is twice as large as the crystal's primitive cell and folds its bands.", "The gap in r²SCAN is typically 20 to 30% too narrow, by our tests.", "With spin–orbit coupling a gap in r²SCAN is usually too narrow, so it needn't be nearer the real one than the gap without.", "r²SCAN can choose the wrong magnetic order, or give one to a crystal that really has none."], "caution": "Some of these results are doubtful; see the notes after them.", "structure": {"cell": {"a": 12.607, "b": 5.552, "c": 9.972, "beta": 89.78}, "sites": [["Cm", "2a", 0, 0, 0], ["Cm", "4i", 0.2901, 0, 0.8919], ["Cm", "4i", 0.3955, 0, 0.2411], ["Se", "4i", 0.0876, 0, 0.3148], ["Cl", "2d", 0, 0.5, 0.5], ["Cl", "4i", 0.1661, 0, 0.6463], ["O", "4i", 0.2169, 0, 0.2783], ["O", "8j", 0.0515, 0.2344, 0.2081], ["O", "8j", 0.146, 0.2552, 0.94]], "relaxed_in": "r²SCAN", "before_relaxation": {"source": "a guess, made by putting other elements into another crystal's structure, with its cell estimated from like compounds, by learned potentials and a fit to DFT's volumes", "space_group": "C2/m", "cell": {"a": 12.625, "b": 5.584, "c": 10.086, "beta": 91.06}, "sites": [["Cm", "2a", 0, 0, 0], ["Cm", "4i", 0.2868, 0, 0.8947], ["Cm", "4i", 0.4008, 0, 0.2373], ["Se", "4i", 0.0929, 0, 0.3111], ["Cl", "2d", 0, 0.5, 0.5], ["Cl", "4i", 0.1563, 0, 0.6506], ["O", "4i", 0.2221, 0, 0.2751], ["O", "8j", 0.0551, 0.2346, 0.2056], ["O", "8j", 0.1443, 0.2545, 0.9413]]}}, "values": {"formation_energy_eV_per_atom": -2.668, "energy_above_hull_meV_per_atom": 3, "cohesive_energy_eV_per_atom": 5.48, "band_gap_eV": 3.11, "gap_is_direct": true, "least_direct_gap_eV": 3.11, "density_g_per_cm3": 7.9, "volume_Å3_per_atom": 17.45, "magnetic_order": "antiferromagnetic", "kind_of_order_is_decided_in_this_method": false, "net_moment_μB_per_formula_unit": 0.0, "formation_energy_with_spin_orbit_eV_per_atom": -2.646, "band_gap_with_spin_orbit_eV": 2.69, "dimensions_of_bonding": 3, "is_polar": false, "nearest_neighbours_Å": {"Se–O": 1.67, "Cm–O": 2.28, "Cm–Cl": 2.9}, "neighbours": {"Cm1": "8 O (4 at 2.40 and 4 at 2.54 Å) [CmO₈ cube]", "Cm2": "6 O (2 at 2.31, 2 at 2.35 and 2 at 2.67 Å) and 1 Cl at 2.91 Å", "Cm3": "5 O (1 at 2.28, 2 at 2.32 and 2 at 2.48 Å) and 3 Cl (1 at 2.90 and 2 at 3.09 Å)", "Se": "3 O (1 at 1.67 and 2 at 1.74 Å) [SeO₃ trigonal pyramid]", "Cl1": "2 Cm at 2.90 Å (180° apart)", "Cl2": "3 Cm (1 at 2.91 and 2 at 3.09 Å)", "O1": "1 Se at 1.67 Å and 1 Cm at 2.28 Å", "O2": "1 Se at 1.74 Å and 3 Cm (1 at 2.48, 1 at 2.54 and 1 at 2.67 Å)", "O3": "4 Cm at 2.31 to 2.40 Å"}, "shortest_distances_of_other_pairs_Å": {"Cm–Cm": 3.66}, "lowest_mixture_of_other_formulas": [{"formula": "Cm7O5(SeO3)4Cl3", "space_group": "P-1", "share_of_atoms": 0.775, "formation_energy_eV_per_atom": -2.498, "structure_is_by_analogy": true}, {"formula": "CmOCl", "space_group": "P4/nmm", "share_of_atoms": 0.225, "formation_energy_eV_per_atom": -3.267, "structure_is_by_analogy": true}], "energy_above_that_mixture_meV_per_atom": 3}, "notes_on_the_results": {"notes": ["Through its 8 O, Cm1 shares edges with 10 Cm and 2 Se. Through its 1 Cl and 6 O, Cm2 shares edges with 9 Cm, and corners with 2 Se. Through its 3 Cl and 5 O, Cm3 shares edges with 6 Cm, and corners with 3 Cm and 3 Se. Through its 3 O, Se shares an edge with 1 Cm, and corners with 5 Cm.", "The formation energy is relative to antiferromagnetic distorted double hcp Cm, trigonal Se, Cl₂ molecules and O₂ molecules.", "The relaxed crystal is itself among the listed phases, one built by analogy with a form of Tb₅Se₂Cl₃O₁₀.", "The magnetic order is undecided, since the lowest states are too close to rank with confidence.", "The gap depends on the order: in r²SCAN and on the same k-points, another state, with a net moment of 7.0 μB per formula unit, has a gap that is 0.15 eV narrower.", "Its band edges weren't searched for again with spin–orbit coupling, so its gap with that may be too wide."]}, "run_times": {"relaxation_and_ground_state": ["r²SCAN single point, 13 runs (20 atoms, spin-polarised): from 45 s (16 k-points, light settings) to 1.9 min (30 k-points) on 4 vCPUs (Intel Xeon), summing to 17 min.", "r²SCAN single point, 25 runs (spin-polarised): from 20 s (40 atoms, 8 k-points, light settings) to 2.6 min (20 atoms, 120 k-points) on 16 vCPUs (Intel Xeon), summing to 22 min.", "r²SCAN relaxation (20 atoms, 30 k-points, spin-polarised, 9 steps): 2.9 min on 16 vCPUs (Intel Xeon).", "r²SCAN single point with band energies, 3 runs (40 atoms, spin-polarised): from 72 s (12 k-points, bands at 7 k-points) to 3.6 min (60 k-points, bands at 35 k-points) on 16 vCPUs (Intel Xeon), summing to 7.7 min.", "r²SCAN+SOC single point with band energies (40 atoms, 12 k-points, bands at 7 k-points): 24 min on 16 vCPUs (Intel Xeon).", "Together these used 16 vCPU-hours."]}}